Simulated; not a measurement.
{"formula": "MoO2", "space_group": "P2_1/c", "property": "relaxed structure and ground state", "method": {"name": "optB86b-vdW", "program": "VASP 6.6.1", "in_general": "The crystal is relaxed with density functional theory in VASP, a plane-wave PAW code, using optB86b-vdW, a nonlocal van der Waals functional, with spin. DFT starts from a learned potential's guess (PET-MAD or PET-OMat) where that lies near the starting structure, and from the starting structure too where the guess goes far. A few collinear magnetic orders are tried wherever a moment survives, and the relaxation keeps the starting symmetry unless such an order lowers it. All this is at 0 K, for perfectly ordered crystals, without zero-point energy, spin–orbit coupling or a Hubbard U. VASP gives the energies, forces and stresses, and our own optimiser moves the atoms and the cell, with the stress corrected for the finite cutoff."}, "structure": {"cell": {"a": 5.551, "b": 4.882, "c": 5.642, "beta": 120.12}, "sites": [["Mo", "4e", 0.231, 0.007, 0.2153], ["O", "4e", 0.1124, 0.7171, 0.3775], ["O", "4e", 0.3903, 0.1965, 0.5931]], "relaxed_in": "optB86b-vdW", "starting_structure": "a calculated one from the Materials Project", "before_relaxation": {"space_group": "P2_1/c", "cell": {"a": 5.541, "b": 4.869, "c": 5.641, "beta": 120.18}, "sites": [["Mo", "4e", 0.2299, 0.0078, 0.2132], ["O", "4e", 0.1118, 0.719, 0.3777], ["O", "4e", 0.3906, 0.1979, 0.5917]]}}, "values": {"volume_Å3_per_atom": 11.02, "density_g_per_cm3": 6.43, "formation_energy_eV_per_atom": -2.109, "band_gap_eV": 0.0, "magnetic_order": "none"}, "notes_on_the_results": {"notes": ["Relaxed MoO₂: space group P2_1/c, 12 atoms in the primitive cell, 11.02 Å³ per atom, 6.43 g/cm³", "Neighbours: Mo has 6 O at 1.97 to 2.07 Å and 1 Mo at 2.50 Å [MoO₆ octahedron, angles 83 to 103°]. O1 has 3 Mo (1 at 1.97, 1 at 1.99 and 1 at 2.00 Å). O2 has 3 Mo (1 at 1.99 and 2 at 2.07 Å).", "Formation energy: −2.109 eV per atom, from bcc Mo (space group Im-3m) and O₂ molecules.", "Magnetism: no moments. No lower state came from starting with parallel or opposed spins.", "Band gap (optB86b-vdW): none, so it is a metal. Its electrons could fill whole bands, but these overlap the next by at least 1.03 eV. The density of states at the Fermi level, averaged over about 0.1 eV, is 0.18 per eV per atom."]}, "run_times": {"this_calculation": ["VASP, optB86b-vdW single point, 7 runs (12 atoms): from 47 s (32 k-points, spin-polarised, light settings) to 2.9 min (336 k-points) on 16 vCPUs (AMD EPYC), summing to 11 min.", "VASP, optB86b-vdW single point, 2 runs (24 atoms, 48 k-points, spin-polarised, light settings): 2.2 to 2.4 min each on 32 vCPUs (AMD EPYC).", "The learned potential PET-OMat, finite-difference Hessian to precondition DFT's relaxation, 2 runs (12 atoms): 9 to 10 s each on 4 vCPUs (AMD EPYC).", "VASP, optB86b-vdW relaxation, 2 runs (12 atoms): 9.2 min (144 k-points, 5 steps) and 9.5 min (336 k-points, 4 steps) on 16 vCPUs (AMD EPYC).", "VASP, optB86b-vdW single point with band energies (12 atoms, 320 k-points, bands at 281 k-points): 6.0 min on 16 vCPUs (AMD EPYC).", "Together these used 12 vCPU-hours."]}}